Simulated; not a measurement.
{"material": "amorphous SiO₂/largely crystalline HfO₂ with an oxide layer of 75% Ge and 25% Pa", "family": "dipole layers between amorphous silica and largely crystalline hafnia", "design": {"dopant": "Pa", "codopant": "Ge", "share": 75}, "added_cations_1e14_per_cm2": {"Ge": 5.44, "Pa": 1.81}, "method": "Learned potentials made this structure. NEP89 quenched the two films, and PET-MAD relaxed them, and then, with every mass set to 25 u, melted the middle of the stack at 5000 K, held it at 3200 K for 4.5 ps, cooled it to 1400 K in 9 ps and then to 100 K, and relaxed it. r²SCAN at 500 eV (PAW, Γ point, dipole correction) then relaxed it for up to 12 steps, towards 0.12 eV/Å. Atoms tagged 0 stayed where the potentials put them, and those tagged 2 moved as one body. The undoped stacks' and crystalline oxides' values were calculated beforehand in the DFT code, with the same PAW files. A threshold shift is the vacuum step of a blank, which is the same stack with a layer of HfO₂, less this stack's.", "check_against_measurements": "This method missed its check: for six elements, differences between mean shifts were 0.32 V off, where 0.25 was allowed and predicting no change gives 0.44. That supports a large change's direction, and not its size. The other quantities are unchecked. No measured shift was compared for Ge. No measured shift was compared for Pa.", "limits": "There is no silicon channel, gate metal or fixed charge, and the layer was put at the interface by hand. The potentials have no explicit long-range electrostatics. PET-MAD's energies favour large dipoles more than r²SCAN's do, so it probably exaggerates differences between layers. The slab's free faces can set its gap. The melt's height is fixed by an assumed volume for each oxide, which the added thickness mostly repeats.", "note": "This is one small glass. Its step scatters from glass to glass by 0.6 to 1.2 V, depending on the layer, so only the mean of many is a prediction. A state's shares are as the DFT code divides it among the atoms, and another division would give other shares.", "zero_of_the_shifts": "The blank only adds HfO₂ to HfO₂, which should shift nothing, yet its vacuum step lies 0.26 ± 0.05 V from that of the stack with no layer, for an unknown cause. So the zero of these shifts is unsure by about that much, and those from the blank were mostly more negative than the measured ones. This layer's mean shift is negative from the blank and positive from the stack with no layer, so the calculation doesn't show which way it moves a threshold.", "threshold_shift_of_all_cells_V": {"mean": -0.126, "standard_error": 0.066, "cells": 125, "mean_from_the_stack_with_no_layer": 0.135}, "r2SCAN": {"vacuum_step_hafnia_less_silica_eV": -1.299, "slab_gap_eV": 2.919, "highest_filled_state_shares": {"Si": 0.0, "O": 0.94, "Hf": 0.04, "Ge": 0.0, "Pa": 0.01}, "lowest_empty_state_shares": {"Si": 0.0, "O": 0.1, "Hf": 0.01, "Ge": 0.0, "Pa": 0.88}, "threshold_shift_V": -0.793, "largest_force_left_eV_per_angstrom": 0.107, "dopants": {"Ge": {"effective_coordination_number": 4.09, "oxygen_bond_angstrom": 1.764, "share_of_its_oxygens_on_Si": 0.39, "share_of_its_oxygens_on_Hf": 0.43}, "Pa": {"effective_coordination_number": 6.15, "oxygen_bond_angstrom": 2.224, "share_of_its_oxygens_on_Si": 0.07, "share_of_its_oxygens_on_Hf": 0.71}}, "Si_O_Si_bridges": 41, "oxygens_on_one_Si": 14, "O_O_bonds": 0}, "structure_from_the_learned_potentials": {"cell_angstrom": [10.5, 10.5, 29.0], "elements": "Si O Si Si Si O O O O Si O O Si O O O O O Si O O Si O O Si Si O Si O Si O O O O Si O O Si O Si O O O Si Si O Si Si Si O Si O O O Si O O O O O O O O Si O O O O O Si O O O Hf Hf Hf Hf Hf Hf O Hf O Hf O O O O O Hf Hf O O O O Hf O O O Hf O O O O O Hf O O O O Hf Hf Hf Hf O O O O O O O O Hf O Hf O O O Hf O O O O Hf O O O O Hf O Hf O O Hf O O O O O O O O Ge Ge Ge O Pa O Ge Ge Ge O O O O O O Pa O O", "tags": "1111011000111011111000110010011000100100011110010011110001100100001101111212212111112121222112222111121212112122121122111121122111221122222212221111111111111111111111111", "positions_angstrom": [[1.677, 7.278, 12.287], [2.377, 8.239, 13.363], [9.316, 8.292, 11.825], [2.652, 7.885, 9.267], [8.864, 7.868, 6.268], [4.023, 10.055, 14.888], [2.194, 7.538, 10.771], [5.533, 2.681, 6.605], [7.373, 4.471, 5.965], [2.384, 2.802, 8.821], [7.578, 9.857, 14.414], [9.227, 3.955, 10.219], [5.271, 4.668, 11.737], [10.433, 10.126, 8.496], [3.259, 9.39, 9.238], [9.206, 1.415, 9.751], [9.134, 8.227, 10.201], [5.029, 0.255, 10.557], [7.946, 7.529, 9.329], [9.747, 3.645, 5.317], [7.304, 3.575, 8.41], [9.928, 2.061, 5.697], [7.95, 7.663, 12.464], [10.259, 8.88, 14.974], [4.35, 5.27, 8.725], [6.373, 3.944, 7.116], [7.198, 10.274, 11.793], [0.784, 9.171, 7.484], [3.167, 4.187, 8.606], [3.025, 5.001, 13.722], [9.476, 6.378, 15.898], [6.188, 0.344, 5.587], [8.029, 0.079, 7.432], [1.421, 7.861, 8.17], [10.114, 2.628, 10.402], [2.064, 2.247, 7.358], [4.922, 0.519, 7.939], [6.424, 2.421, 13.327], [10.311, 8.581, 6.347], [8.949, 4.845, 6.098], [3.718, 6.763, 8.805], [7.394, 8.679, 17.203], [0.07, 7.411, 12.259], [8.489, 4.56, 8.947], [4.068, 0.292, 9.29], [1.906, 10.106, 6.801], [2.13, 1.106, 6.224], [5.597, 10.408, 11.988], [5.07, 1.144, 6.439], [5.334, 5.141, 7.457], [8.185, 10.47, 13.061], [9.522, 9.805, 12.443], [5.056, 4.804, 10.136], [7.888, 5.931, 9.515], [7.746, 10.481, 5.826], [3.649, 1.097, 5.641], [9.071, 6.394, 5.593], [5.706, 6.149, 12.217], [8.037, 1.694, 13.176], [9.815, 1.931, 7.326], [0.899, 1.515, 5.226], [6.382, 3.525, 12.124], [9.45, 4.824, 7.655], [9.256, 0.728, 8.265], [8.181, 7.773, 7.753], [7.981, 8.925, 5.387], [5.203, 8.868, 12.414], [5.438, 1.167, 13.005], [8.751, 1.072, 5.109], [0.028, 7.632, 15.931], [6.523, 7.988, 10.011], [1.017, 2.929, 9.669], [5.84, 9.257, 19.355], [7.113, 9.228, 23.462], [5.584, 7.635, 18.296], [8.863, 6.644, 22.363], [5.361, 1.392, 22.36], [3.572, 4.603, 19.644], [5.361, 6.642, 22.364], [7.061, 5.79, 14.881], [7.115, 5.059, 19.8], [5.305, 1.056, 20.272], [0.196, 0.107, 16.09], [10.463, 6.257, 18.449], [1.86, 0.023, 23.831], [8.885, 3.903, 19.596], [0.116, 5.235, 21.884], [1.884, 6.342, 20.211], [0.112, 9.231, 23.463], [1.861, 6.642, 22.367], [0.108, 10.485, 21.878], [1.908, 3.728, 20.221], [5.216, 4.744, 16.734], [3.61, 10.48, 21.876], [0.112, 3.978, 23.464], [7.113, 2.505, 22.072], [1.859, 2.829, 23.888], [5.386, 6.466, 20.044], [8.846, 7.542, 18.522], [7.207, 1.798, 18.454], [8.718, 6.525, 20.294], [8.863, 8.08, 23.89], [10.312, 1.25, 14.457], [5.361, 0.021, 23.833], [7.147, 0.253, 19.783], [0.113, 7.761, 22.072], [0.418, 3.564, 17.868], [3.59, 3.046, 18.21], [8.86, 0.021, 23.837], [3.192, 8.274, 15.146], [8.863, 1.393, 22.362], [3.612, 9.228, 23.461], [0.102, 10.35, 19.793], [1.862, 8.082, 23.891], [2.684, 5.404, 17.964], [6.409, 2.988, 14.793], [7.114, 10.478, 21.877], [3.611, 7.754, 22.075], [10.368, 8.462, 17.396], [6.014, 0.593, 16.429], [1.525, 8.972, 19.526], [2.222, 3.528, 16.842], [0.111, 2.513, 22.07], [9.177, 2.428, 18.164], [1.694, 1.588, 16.217], [7.113, 7.755, 22.073], [8.859, 5.271, 23.834], [1.773, 7.27, 18.354], [8.983, 1.258, 20.212], [1.886, 0.938, 20.247], [5.362, 2.829, 23.887], [3.608, 5.228, 21.881], [0.316, 4.777, 19.786], [3.644, 8.118, 18.421], [7.109, 5.229, 21.879], [3.611, 2.506, 22.073], [5.36, 5.27, 23.837], [3.61, 3.977, 23.464], [8.863, 2.829, 23.89], [1.859, 1.394, 22.359], [3.815, 0.414, 17.742], [5.362, 8.08, 23.887], [7.112, 3.977, 23.462], [1.862, 5.272, 23.843], [3.96, 2.274, 15.77], [2.06, 9.624, 16.276], [8.788, 9.265, 19.584], [0.066, 0.853, 18.102], [3.196, 1.622, 9.569], [7.226, 6.311, 18.165], [8.743, 0.66, 16.568], [5.447, 5.947, 15.522], [6.344, 7.685, 11.755], [9.675, 2.543, 13.567], [3.997, 4.214, 12.659], [5.648, 2.626, 16.977], [5.011, 7.519, 16.23], [7.409, 10.106, 16.164], [3.229, 0.616, 16.047], [8.484, 4.942, 15.513], [1.59, 7.12, 16.07], [2.323, 4.242, 14.936], [1.964, 5.759, 12.767], [4.028, 6.161, 14.424], [9.343, 4.133, 14.168], [5.569, 3.913, 19.522], [3.574, 10.233, 19.615], [10.396, 2.478, 11.989], [8.226, 3.763, 16.787]]}, "structure_after_r2SCAN": {"cell_angstrom": [10.5, 10.5, 29.0], "elements": "Si O Si Si Si O O O O Si O O Si O O O O O Si O O Si O O Si Si O Si O Si O O O O Si O O Si O Si O O O Si Si O Si Si Si O Si O O O Si O O O O O O O O Si O O O O O Si O O O Hf Hf Hf Hf Hf Hf O Hf O Hf O O O O O Hf Hf O O O O Hf O O O Hf O O O O O Hf O O O O Hf Hf Hf Hf O O O O O O O O Hf O Hf O O O Hf O O O O Hf O O O O Hf O Hf O O Hf O O O O O O O O Ge Ge Ge O Pa O Ge Ge Ge O O O O O O Pa O O", "tags": "1111011000111011111000110010011000100100011110010011110001100100001101111212212111112121222112222111121212112122121122111121122111221122222212221111111111111111111111111", "positions_angstrom": [[1.747, 7.282, 12.235], [2.49, 8.27, 13.251], [9.412, 8.265, 11.778], [2.666, 7.901, 9.233], [8.864, 7.868, 6.268], [4.219, 10.098, 14.716], [2.189, 7.568, 10.717], [5.533, 2.681, 6.605], [7.373, 4.471, 5.965], [2.384, 2.802, 8.821], [7.744, 9.865, 14.274], [9.232, 3.961, 10.212], [5.39, 4.676, 11.677], [10.433, 10.126, 8.496], [3.267, 9.403, 9.209], [9.196, 1.423, 9.741], [9.224, 8.148, 10.159], [5.042, 0.241, 10.557], [7.983, 7.514, 9.321], [9.747, 3.645, 5.317], [7.304, 3.575, 8.41], [9.928, 2.061, 5.697], [8.04, 7.681, 12.434], [10.483, 8.916, 14.783], [4.35, 5.27, 8.725], [6.373, 3.944, 7.116], [7.279, 10.313, 11.69], [0.784, 9.171, 7.484], [3.167, 4.187, 8.606], [3.159, 5.022, 13.614], [9.663, 6.431, 15.78], [6.188, 0.344, 5.587], [8.029, 0.079, 7.432], [1.421, 7.861, 8.17], [10.124, 2.636, 10.358], [2.064, 2.247, 7.358], [4.922, 0.519, 7.939], [6.578, 2.461, 13.251], [10.311, 8.581, 6.347], [8.949, 4.845, 6.098], [3.718, 6.763, 8.805], [7.598, 8.73, 17.041], [0.138, 7.376, 12.269], [8.486, 4.56, 8.944], [4.076, 0.3, 9.296], [1.906, 10.106, 6.801], [2.13, 1.106, 6.224], [5.687, 10.435, 11.963], [5.07, 1.144, 6.439], [5.334, 5.141, 7.457], [8.315, 10.5, 12.918], [9.629, 9.817, 12.28], [5.105, 4.806, 10.096], [7.866, 5.922, 9.508], [7.746, 10.481, 5.826], [3.649, 1.097, 5.641], [9.071, 6.394, 5.593], [5.794, 6.165, 12.158], [8.175, 1.719, 13.076], [9.815, 1.931, 7.326], [0.899, 1.515, 5.226], [6.529, 3.56, 12.043], [9.45, 4.824, 7.655], [9.256, 0.728, 8.265], [8.181, 7.773, 7.753], [7.981, 8.925, 5.387], [5.33, 8.894, 12.434], [5.572, 1.224, 12.945], [8.751, 1.072, 5.109], [0.246, 7.669, 15.738], [6.586, 8.029, 10.002], [1.002, 2.947, 9.606], [6.07, 9.266, 19.175], [7.392, 9.277, 23.239], [5.845, 7.664, 18.074], [9.142, 6.693, 22.14], [5.639, 1.441, 22.138], [3.856, 4.679, 19.454], [5.639, 6.69, 22.141], [7.257, 5.826, 14.71], [7.405, 5.092, 19.583], [5.565, 1.06, 20.06], [0.423, 0.116, 15.929], [10.733, 6.318, 18.276], [2.138, 0.072, 23.609], [9.157, 3.944, 19.428], [0.394, 5.284, 21.661], [2.188, 6.38, 19.997], [0.391, 9.28, 23.24], [2.139, 6.691, 22.145], [0.387, 10.533, 21.656], [2.204, 3.777, 20.027], [5.392, 4.811, 16.56], [3.888, 10.528, 21.654], [0.391, 4.027, 23.242], [7.391, 2.554, 21.85], [2.138, 2.878, 23.665], [5.632, 6.475, 19.826], [9.098, 7.573, 18.309], [7.447, 1.814, 18.282], [8.961, 6.577, 20.075], [9.142, 8.128, 23.667], [10.469, 1.255, 14.322], [5.639, 0.07, 23.61], [7.408, 0.249, 19.57], [0.391, 7.81, 21.85], [0.652, 3.59, 17.707], [3.864, 3.112, 18.04], [9.138, 0.07, 23.614], [3.414, 8.309, 14.966], [9.141, 1.442, 22.14], [3.891, 9.277, 23.238], [0.371, 10.38, 19.584], [2.14, 8.131, 23.668], [2.899, 5.426, 17.771], [6.594, 3.049, 14.71], [7.392, 10.527, 21.654], [3.889, 7.803, 21.852], [10.606, 8.516, 17.196], [6.239, 0.67, 16.257], [1.796, 9.008, 19.314], [2.45, 3.548, 16.696], [0.39, 2.561, 21.847], [9.407, 2.449, 18.008], [1.905, 1.611, 16.023], [7.391, 7.804, 21.851], [9.137, 5.319, 23.612], [2.034, 7.318, 18.138], [9.25, 1.288, 19.994], [2.174, 0.941, 20.025], [5.64, 2.878, 23.664], [3.886, 5.276, 21.658], [0.607, 4.805, 19.572], [3.91, 8.161, 18.206], [7.388, 5.278, 21.656], [3.889, 2.554, 21.851], [5.638, 5.319, 23.614], [3.889, 4.026, 23.242], [9.142, 2.878, 23.667], [2.137, 1.443, 22.136], [4.051, 0.501, 17.594], [5.64, 8.129, 23.665], [7.39, 4.025, 23.24], [2.14, 5.32, 23.621], [4.186, 2.316, 15.653], [2.3, 9.641, 16.138], [9.055, 9.303, 19.369], [0.321, 0.898, 17.914], [3.202, 1.63, 9.577], [7.482, 6.34, 17.948], [8.973, 0.665, 16.427], [5.634, 5.979, 15.328], [6.438, 7.707, 11.739], [9.811, 2.564, 13.486], [4.129, 4.19, 12.597], [5.84, 2.681, 16.908], [5.256, 7.573, 16.009], [7.61, 10.162, 16.006], [3.444, 0.652, 15.892], [8.659, 4.991, 15.398], [1.808, 7.153, 15.876], [2.446, 4.258, 14.808], [2.097, 5.763, 12.657], [4.168, 6.181, 14.29], [9.517, 4.162, 14.073], [5.871, 3.939, 19.25], [3.842, 10.212, 19.437], [10.505, 2.486, 11.912], [8.401, 3.812, 16.677]]}, "run_times": ["melt and quench of 2 cells with the learned potential PET-MAD, 64 runs (169 atoms): 3,075 to 6,263 s each on 4 vCPUs (AMD EPYC, Intel Xeon).", "r²SCAN relaxation, 128 runs (169 atoms): 196 to 2,552 s each on 16 vCPUs (AMD EPYC, Intel Xeon).", "HSE06 single point, 4 runs (169 atoms): 433 to 587 s each on 16 vCPUs (AMD EPYC)."]}